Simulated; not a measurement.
{"formula": "Ca2Rh12Ge7", "space_group": "P-6", "property": "electric field gradients and quadrupole couplings", "method": {"name": "r²SCAN", "program": "dft", "known_error": "In our tests on 74 crystals, 83 quadrupole couplings of various elements lay typically 10% from the measured ones, and within 25% four times in five, though small ones can be far off."}, "notes": ["The gradients are for atoms at rest. Vzz is the tensor's principal value of largest size. A coupling is the size of eQVzz/h, for the isotope's tabulated quadrupole moment Q (Stone, IAEA, INDC(NDS)-0833, 2021). A site's number counts its element's sites in the structure's order."], "caution": "Some of these results are doubtful; see the notes after them.", "structure": {"cell": {"a": 9.826, "c": 3.917}, "sites": [["Ca", "1a", 0, 0, 0], ["Ca", "1d", "1/3", "2/3", 0.5], ["Rh", "3j", 0.1065, 0.3931, 0], ["Rh", "3j", 0.3896, 0.2111, 0], ["Rh", "3k", 0.0506, 0.7704, 0.5], ["Rh", "3k", 0.5421, 0.1093, 0.5], ["Ge", "1e", "2/3", "1/3", 0], ["Ge", "3j", 0.0699, 0.6189, 0], ["Ge", "3k", 0.2643, 0.0426, 0.5]], "relaxed_in": "r²SCAN", "starting_structure": "a calculated one from the Alexandria database"}, "values": {"sites": {"Ca1": {"Vzz_1e21_V_per_m2": 0.53, "asymmetry": 0.0, "Vzz_axis": "along c", "isotope": "43Ca", "quadrupole_coupling_size_MHz": 0.524, "highest_NQR_line_MHz": 0.112}, "Ca2": {"Vzz_1e21_V_per_m2": -0.67, "asymmetry": 0.0, "Vzz_axis": "along c", "isotope": "43Ca", "quadrupole_coupling_size_MHz": 0.663, "highest_NQR_line_MHz": 0.142}, "Rh1": {"Vzz_1e21_V_per_m2": -6.08, "asymmetry": 0.03}, "Rh2": {"Vzz_1e21_V_per_m2": 3.1, "asymmetry": 0.22}, "Rh3": {"Vzz_1e21_V_per_m2": -4.48, "asymmetry": 0.53}, "Rh4": {"Vzz_1e21_V_per_m2": 4.47, "asymmetry": 0.64}, "Ge1": {"Vzz_1e21_V_per_m2": 6.87, "asymmetry": 0.0, "isotope": "73Ge", "quadrupole_coupling_size_MHz": 32.6, "highest_NQR_line_MHz": 5.43}, "Ge2": {"Vzz_1e21_V_per_m2": 5.66, "asymmetry": 0.19, "isotope": "73Ge", "quadrupole_coupling_size_MHz": 26.8, "highest_NQR_line_MHz": 4.46}, "Ge3": {"Vzz_1e21_V_per_m2": -3.75, "asymmetry": 0.88, "isotope": "73Ge", "quadrupole_coupling_size_MHz": 17.8, "highest_NQR_line_MHz": 2.77}}}, "ground_state": {"method": "r²SCAN", "program": "dft", "energy_above_hull_meV_per_atom": 0, "magnetic_order": "none"}, "notes_on_the_results": {"notes": ["At Rh1, Rh2, Rh3, Rh4, Ge1, Ge2 and Ge3, a coarser mesh of k-points may change the gradient by up to a quarter, or by 0.04 × 10²¹ V/m² where it is small.", "Where the asymmetry is near 1, Vzz's sign and axis say little."]}, "run_times": {"this_property": ["r²SCAN single point with electric field gradients, 2 runs (21 atoms): 19 s (325 k-points) and 68 s (784 k-points) on 16 vCPUs."]}}